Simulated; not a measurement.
{"formula": "Ba2Pd2In", "space_group": "Fdd2", "property": "relaxed structure and formation energy", "method": {"name": "r²SCAN", "program": "dft", "known_error": "On alloys and other crystals with few anions or none in our tests, it missed measured formation enthalpies by 0.05 eV per atom and volumes by 1.5% on average. Its competing phases and elements may have used any of our builds. Put on one zero, their energies agreed within 0.13 meV per atom in nine of ten, but about one magnetic run in fifty ended in another state."}, "notes": ["A learned potential took the relaxation's first steps, and DFT finished it. No distortion of lower symmetry was looked for, except any that an order of spins or orbitals brings, so the crystal may be unstable against one.", "The hull is built from a list of measured and predicted phases of these elements, in the same method. Most of those were relaxed by a learned potential and then loosely by DFT, which in a few left the potential's cell as it was.", "In our tests the cohesive energies of 22 transition metals missed by 0.4 eV per atom on average, and a compound carries its elements' errors in proportion.", "The states at the Fermi level are averaged over about 0.1 eV.", "The formation energy is relative to bcc Ba, fcc Pd (ferromagnetic in r²SCAN, unlike the real metal; the moments lower that metal by about 10 meV per Pd atom) and tetragonal In."], "values": {"formation_energy_eV_per_atom": -0.646, "energy_above_hull_meV_per_atom": 10, "cohesive_energy_eV_per_atom": 3.58, "band_gap_eV": 0.0, "states_at_fermi_level_per_eV_per_atom": 0.69, "unenhanced_sommerfeld_coefficient_mJ_per_K2_per_mol_of_atoms": 1.63, "density_g_per_cm3": 6.96, "volume_Å3_per_atom": 28.73, "magnetic_order": "none", "dimensions_of_bonding": 3, "is_polar": true, "nearest_neighbours_Å": {"Pd–In": 2.74, "Ba–Pd": 3.33}, "neighbours": {"Ba": "6 Pd at 3.33 to 3.49 Å, 4 In (1 at 3.67, 1 at 3.74 and 2 at 3.81 Å) and 5 Ba (2 at 3.96, 2 at 4.03 and 1 at 4.12 Å)", "Pd": "2 In at 2.74 and 2.76 Å (144° apart), 2 Pd at 3.18 Å and 6 Ba at 3.33 to 3.49 Å", "In": "4 Pd (2 at 2.74 and 2 at 2.76 Å) and 8 Ba (2 at 3.67, 2 at 3.74 and 4 at 3.81 Å) [icosahedron]"}, "lowest_mixture_of_other_formulas": [{"formula": "BaPdIn", "space_group": "C2/m", "share_of_atoms": 0.6, "formation_energy_eV_per_atom": -0.687, "structure_is_from": "Alexandria"}, {"formula": "BaPd", "space_group": "P6_3/mmc", "share_of_atoms": 0.4, "formation_energy_eV_per_atom": -0.589, "structure_is_from": "the Materials Project"}], "energy_above_that_mixture_meV_per_atom": 1}, "structure": {"cell": {"a": 11.051, "b": 16.651, "c": 6.245}, "sites": [["Ba", "16b", 0.0799, 0.1996, 0], ["Pd", "16b", 0.0836, 0.1282, 0.5012], ["In", "8a", 0, 0, 0.2626]], "relaxed_in": "r²SCAN", "before_relaxation": {"source": "a guess, made by putting other elements into a structure that a learned potential had relaxed, and scaling its cell", "space_group": "Fdd2", "cell": {"a": 11.101, "b": 16.084, "c": 6.562}, "sites": [["Ba", "16b", 0.0813, 0.2008, 0], ["Pd", "16b", 0.0911, 0.1285, 0.4924], ["In", "8a", 0, 0, 0.2811]]}}, "notes_on_the_results": {"notes": ["The crystal lies 10 meV per atom above another structure of this formula, one built by analogy with a form of Sr₂Pd₂In, in space group C2/c. That structure has a formation energy of −0.656 eV per atom and 28.3 Å³ per atom, and is listed with 10 atoms in its primitive cell. On its own mesh of k-points, that structure's gap is zero in r²SCAN.", "No lower state came from starting with parallel or opposed spins."]}, "run_times": {"relaxation_and_ground_state": ["The learned potential PET-MAD, first guess at the structure, which DFT may not use (10 atoms): 12 s on 4 vCPUs (Intel Xeon).", "r²SCAN single point, 6 runs (10 atoms): from 21 s (144 k-points, light settings) to 60 s (324 k-points) on 4 vCPUs (Intel Xeon), summing to 4.8 min.", "r²SCAN single point, 5 runs (spin-polarised, light settings): from 19 s (10 atoms, 144 k-points) to 30 s (20 atoms, 72 k-points) on 16 vCPUs (Intel Xeon), summing to 2.1 min.", "r²SCAN relaxation (10 atoms, 144 k-points, 5 steps): 18 s on 16 vCPUs (Intel Xeon).", "r²SCAN single point with band energies (10 atoms, 160 k-points, bands at 147 k-points): 42 s on 16 vCPUs (Intel Xeon).", "Together these used 70 vCPU-minutes."]}}